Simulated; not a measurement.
{"formula": "Na3Y3(BO3)4", "space_group": "P6_3mc", "property": "infrared spectrum", "method": {"name": "r²SCAN, from the harmonic vibrations at Γ and the Born charges", "program": "dft", "known_error": "In our tests of r²SCAN on 200 measured infrared and Raman lines of 41 crystals, half of the frequencies were within 1.6% and nine in ten within 7%, soft ones worst, but no intensity was compared with a measurement."}, "notes": ["By symmetry, the optical modes are 22E2, seen in Raman spectra alone; 13A1 + 21E1, seen in both Raman and infrared spectra; and 8A2 + 14B1 + 8B2, seen in neither.", "Only a few kinds of bond are examined in naming a mode's motion, so it may also stretch others.", "The lines are at their harmonic, transverse frequencies. Stability away from Γ wasn't calculated. Intensities are areas, averaged over directions and for a mole of the formula as it's written. A relative one has the largest as 100, and is null where symmetry forbids the line. Brackets give the direction of the field that is absorbed. Only the main shares of the kinetic energy are given.", "The remaining notes are on the crystal's structure and ground state.", "The gap in r²SCAN is typically 20 to 30% too narrow, by our tests."], "caution": "Some of these results are doubtful; see the notes after them.", "values": {"infrared_active_lines": 34, "strongest_line_cm-1": 1326, "its_intensity_km_per_mol": 4660, "total_intensity_km_per_mol": 17364, "highest_polar_longitudinal_frequency_cm-1": 1409, "lines": [{"frequency_cm-1": 69, "symmetry": "B2", "relative_intensity": null, "raman_active": false, "kinetic_energy": "Y 59%, O 24%, Na 16%"}, {"frequency_cm-1": 76, "symmetry": "A2", "relative_intensity": null, "raman_active": false, "kinetic_energy": "O 54%, Y 45%", "motion": "stretches Y–O"}, {"frequency_cm-1": 83, "symmetry": "E2", "relative_intensity": null, "raman_active": true, "kinetic_energy": "O 58%, Y 32%"}, {"frequency_cm-1": 100, "symmetry": "E2", "relative_intensity": null, "raman_active": true, "kinetic_energy": "Na 67%, Y 19%"}, {"frequency_cm-1": 109, "symmetry": "E2", "relative_intensity": null, "raman_active": true, "kinetic_energy": "Y 49%, O 41%", "motion": "stretches Y–O"}, {"frequency_cm-1": 111, "symmetry": "E1 (⊥ c)", "relative_intensity": 0, "raman_active": true, "kinetic_energy": "O 48%, Na 46%"}, {"frequency_cm-1": 122, "symmetry": "A1 (∥ c)", "relative_intensity": 4, "raman_active": true, "kinetic_energy": "Na 79%"}, {"frequency_cm-1": 125, "symmetry": "B1", "relative_intensity": null, "raman_active": false, "kinetic_energy": "Na 90%"}, {"frequency_cm-1": 126, "symmetry": "E1 (⊥ c)", "relative_intensity": 0, "raman_active": true, "kinetic_energy": "O 50%, Na 40%"}, {"frequency_cm-1": 131, "symmetry": "E2", "relative_intensity": null, "raman_active": true, "kinetic_energy": "Y 52%, O 34%"}, {"frequency_cm-1": 139, "symmetry": "E1 (⊥ c)", "relative_intensity": 2, "raman_active": true, "kinetic_energy": "O 44%, Y 36%"}, {"frequency_cm-1": 153, "symmetry": "B2", "relative_intensity": null, "raman_active": false, "kinetic_energy": "O 92%", "motion": "turns BO₃ groups"}, {"frequency_cm-1": 157, "symmetry": "E2", "relative_intensity": null, "raman_active": true, "kinetic_energy": "O 65%, Na 25%"}, {"frequency_cm-1": 159, "symmetry": "B1", "relative_intensity": null, "raman_active": false, "kinetic_energy": "O 52%, Na 23%", "motion": "shifts BO₃ groups"}, {"frequency_cm-1": 166, "symmetry": "A1 (∥ c)", "relative_intensity": 10, "raman_active": true, "kinetic_energy": "O 55%, Y 25%", "motion": "stretches Y–O"}, {"frequency_cm-1": 170, "symmetry": "E1 (⊥ c)", "relative_intensity": 5, "raman_active": true, "kinetic_energy": "Na 47%, O 45%"}, {"frequency_cm-1": 171, "symmetry": "E2", "relative_intensity": null, "raman_active": true, "kinetic_energy": "Y 46%, O 41%"}, {"frequency_cm-1": 171, "symmetry": "A2", "relative_intensity": null, "raman_active": false, "kinetic_energy": "O 74%", "motion": "turns BO₃ groups"}, {"frequency_cm-1": 184, "symmetry": "E1 (⊥ c)", "relative_intensity": 0, "raman_active": true, "kinetic_energy": "O 41%, Y 40%", "motion": "stretches Y–O"}, {"frequency_cm-1": 194, "symmetry": "B1", "relative_intensity": null, "raman_active": false, "kinetic_energy": "Na 57%, O 26%"}, {"frequency_cm-1": 195, "symmetry": "B1", "relative_intensity": null, "raman_active": false, "kinetic_energy": "O 71%, B 20%", "motion": "shifts BO₃ groups"}, {"frequency_cm-1": 198, "symmetry": "E2", "relative_intensity": null, "raman_active": true, "kinetic_energy": "Na 65%, O 23%"}, {"frequency_cm-1": 200, "symmetry": "E1 (⊥ c)", "relative_intensity": 7, "raman_active": true, "kinetic_energy": "O 49%, Na 39%"}, {"frequency_cm-1": 203, "symmetry": "A2", "relative_intensity": null, "raman_active": false, "kinetic_energy": "Na 61%, O 29%"}, {"frequency_cm-1": 204, "symmetry": "A1 (∥ c)", "relative_intensity": 0, "raman_active": true, "kinetic_energy": "Y 72%"}, {"frequency_cm-1": 206, "symmetry": "E2", "relative_intensity": null, "raman_active": true, "kinetic_energy": "O 39%, Y 31%, Na 20%"}, {"frequency_cm-1": 213, "symmetry": "E1 (⊥ c)", "relative_intensity": 0, "raman_active": true, "kinetic_energy": "O 48%, Na 36%"}, {"frequency_cm-1": 217, "symmetry": "A1 (∥ c)", "relative_intensity": 0, "raman_active": true, "kinetic_energy": "Na 51%, O 46%"}, {"frequency_cm-1": 221, "symmetry": "B2", "relative_intensity": null, "raman_active": false, "kinetic_energy": "O 74%, Na 25%", "motion": "turns BO₃ groups"}, {"frequency_cm-1": 221, "symmetry": "A1 (∥ c)", "relative_intensity": 18, "raman_active": true, "kinetic_energy": "O 46%, Y 33%", "motion": "stretches Y–O"}, {"frequency_cm-1": 224, "symmetry": "E2", "relative_intensity": null, "raman_active": true, "kinetic_energy": "Na 78%, O 18%"}, {"frequency_cm-1": 228, "symmetry": "A2", "relative_intensity": null, "raman_active": false, "kinetic_energy": "O 46%, Y 34%, Na 19%"}, {"frequency_cm-1": 231, "symmetry": "E1 (⊥ c)", "relative_intensity": 0, "raman_active": true, "kinetic_energy": "O 56%, Na 25%, Y 17%"}, {"frequency_cm-1": 236, "symmetry": "B2", "relative_intensity": null, "raman_active": false, "kinetic_energy": "Na 53%, O 30%"}, {"frequency_cm-1": 238, "symmetry": "E2", "relative_intensity": null, "raman_active": true, "kinetic_energy": "O 58%, Y 31%", "motion": "stretches Y–O"}, {"frequency_cm-1": 239, "symmetry": "B1", "relative_intensity": null, "raman_active": false, "kinetic_energy": "O 71%, Y 16%", "motion": "turns BO₃ groups"}, {"frequency_cm-1": 263, "symmetry": "E1 (⊥ c)", "relative_intensity": 0, "raman_active": true, "kinetic_energy": "O 44%, Y 38%"}, {"frequency_cm-1": 269, "symmetry": "A1 (∥ c)", "relative_intensity": 0, "raman_active": true, "kinetic_energy": "O 64%, B 18%", "motion": "shifts BO₃ groups"}, {"frequency_cm-1": 271, "symmetry": "B1", "relative_intensity": null, "raman_active": false, "kinetic_energy": "Y 83%"}, {"frequency_cm-1": 276, "symmetry": "E2", "relative_intensity": null, "raman_active": true, "kinetic_energy": "O 82%", "motion": "turns BO₃ groups"}, {"frequency_cm-1": 284, "symmetry": "A1 (∥ c)", "relative_intensity": 0, "raman_active": true, "kinetic_energy": "O 74%, B 21%", "motion": "shifts BO₃ groups"}, {"frequency_cm-1": 287, "symmetry": "B2", "relative_intensity": null, "raman_active": false, "kinetic_energy": "O 90%", "motion": "turns BO₃ groups"}, {"frequency_cm-1": 289, "symmetry": "B1", "relative_intensity": null, "raman_active": false, "kinetic_energy": "Y 56%, O 27%"}, {"frequency_cm-1": 300, "symmetry": "E1 (⊥ c)", "relative_intensity": 12, "raman_active": true, "kinetic_energy": "O 80%"}, {"frequency_cm-1": 312, "symmetry": "A2", "relative_intensity": null, "raman_active": false, "kinetic_energy": "O 95%", "motion": "turns BO₃ groups"}, {"frequency_cm-1": 314, "symmetry": "E2", "relative_intensity": null, "raman_active": true, "kinetic_energy": "O 93%", "motion": "turns BO₃ groups"}, {"frequency_cm-1": 315, "symmetry": "E1 (⊥ c)", "relative_intensity": 2, "raman_active": true, "kinetic_energy": "Y 51%, O 39%", "motion": "stretches Y–O"}, {"frequency_cm-1": 331, "symmetry": "B1", "relative_intensity": null, "raman_active": false, "kinetic_energy": "O 76%, B 17%", "motion": "shifts BO₃ groups"}, {"frequency_cm-1": 333, "symmetry": "E2", "relative_intensity": null, "raman_active": true, "kinetic_energy": "O 84%", "motion": "shifts BO₃ groups"}, {"frequency_cm-1": 361, "symmetry": "E1 (⊥ c)", "relative_intensity": 24, "raman_active": true, "kinetic_energy": "O 79%", "motion": "stretches Y–O"}, {"frequency_cm-1": 362, "symmetry": "A2", "relative_intensity": null, "raman_active": false, "kinetic_energy": "O 84%", "motion": "shifts BO₃ groups"}, {"frequency_cm-1": 379, "symmetry": "E1 (⊥ c)", "relative_intensity": 21, "raman_active": true, "kinetic_energy": "O 74%", "motion": "shifts BO₃ groups"}, {"frequency_cm-1": 389, "symmetry": "B2", "relative_intensity": null, "raman_active": false, "kinetic_energy": "O 71%, Y 16%", "motion": "shifts BO₃ groups"}, {"frequency_cm-1": 419, "symmetry": "E2", "relative_intensity": null, "raman_active": true, "kinetic_energy": "O 77%, B 21%", "motion": "shifts BO₃ groups"}, {"frequency_cm-1": 563, "symmetry": "E1 (⊥ c)", "relative_intensity": 0, "raman_active": true, "kinetic_energy": "O 89%", "motion": "bends BO₃ groups"}, {"frequency_cm-1": 563, "symmetry": "E2", "relative_intensity": null, "raman_active": true, "kinetic_energy": "O 89%", "motion": "bends BO₃ groups"}, {"frequency_cm-1": 575, "symmetry": "A1 (∥ c)", "relative_intensity": 0, "raman_active": true, "kinetic_energy": "O 88%", "motion": "bends BO₃ groups"}, {"frequency_cm-1": 580, "symmetry": "B1", "relative_intensity": null, "raman_active": false, "kinetic_energy": "O 89%", "motion": "bends BO₃ groups"}, {"frequency_cm-1": 613, "symmetry": "E1 (⊥ c)", "relative_intensity": 0, "raman_active": true, "kinetic_energy": "O 89%", "motion": "bends BO₃ groups"}, {"frequency_cm-1": 614, "symmetry": "E2", "relative_intensity": null, "raman_active": true, "kinetic_energy": "O 89%", "motion": "bends BO₃ groups"}, {"frequency_cm-1": 676, "symmetry": "B2", "relative_intensity": null, "raman_active": false, "kinetic_energy": "O 93%", "motion": "bends BO₃ groups"}, {"frequency_cm-1": 677, "symmetry": "A2", "relative_intensity": null, "raman_active": false, "kinetic_energy": "O 92%", "motion": "bends BO₃ groups"}, {"frequency_cm-1": 685, "symmetry": "E2", "relative_intensity": null, "raman_active": true, "kinetic_energy": "O 95%", "motion": "bends BO₃ groups"}, {"frequency_cm-1": 708, "symmetry": "E1 (⊥ c)", "relative_intensity": 8, "raman_active": true, "kinetic_energy": "O 92%", "motion": "bends BO₃ groups"}, {"frequency_cm-1": 732, "symmetry": "E2", "relative_intensity": null, "raman_active": true, "kinetic_energy": "B 78%, O 22%", "motion": "bends BO₃ groups"}, {"frequency_cm-1": 734, "symmetry": "B1", "relative_intensity": null, "raman_active": false, "kinetic_energy": "B 77%, O 22%", "motion": "bends BO₃ groups"}, {"frequency_cm-1": 735, "symmetry": "E1 (⊥ c)", "relative_intensity": 5, "raman_active": true, "kinetic_energy": "B 77%, O 23%", "motion": "bends BO₃ groups"}, {"frequency_cm-1": 737, "symmetry": "A1 (∥ c)", "relative_intensity": 7, "raman_active": true, "kinetic_energy": "B 76%, O 24%", "motion": "bends BO₃ groups"}, {"frequency_cm-1": 755, "symmetry": "B1", "relative_intensity": null, "raman_active": false, "kinetic_energy": "B 76%, O 24%", "motion": "bends BO₃ groups"}, {"frequency_cm-1": 757, "symmetry": "A1 (∥ c)", "relative_intensity": 0, "raman_active": true, "kinetic_energy": "B 75%, O 25%", "motion": "bends BO₃ groups"}, {"frequency_cm-1": 951, "symmetry": "A1 (∥ c)", "relative_intensity": 1, "raman_active": true, "kinetic_energy": "O 100%", "motion": "stretches B–O symmetrically"}, {"frequency_cm-1": 954, "symmetry": "E2", "relative_intensity": null, "raman_active": true, "kinetic_energy": "O 100%", "motion": "stretches B–O symmetrically"}, {"frequency_cm-1": 957, "symmetry": "B1", "relative_intensity": null, "raman_active": false, "kinetic_energy": "O 99%", "motion": "stretches B–O symmetrically"}, {"frequency_cm-1": 961, "symmetry": "E1 (⊥ c)", "relative_intensity": 0, "raman_active": true, "kinetic_energy": "O 99%", "motion": "stretches B–O symmetrically"}, {"frequency_cm-1": 962, "symmetry": "A1 (∥ c)", "relative_intensity": 0, "raman_active": true, "kinetic_energy": "O 100%", "motion": "stretches B–O symmetrically"}, {"frequency_cm-1": 964, "symmetry": "B1", "relative_intensity": null, "raman_active": false, "kinetic_energy": "O 99%", "motion": "stretches B–O symmetrically"}, {"frequency_cm-1": 1215, "symmetry": "E1 (⊥ c)", "relative_intensity": 81, "raman_active": true, "kinetic_energy": "B 75%, O 25%", "motion": "stretches B–O antisymmetrically"}, {"frequency_cm-1": 1228, "symmetry": "E2", "relative_intensity": null, "raman_active": true, "kinetic_energy": "B 75%, O 25%", "motion": "stretches B–O antisymmetrically"}, {"frequency_cm-1": 1234, "symmetry": "E1 (⊥ c)", "relative_intensity": 8, "raman_active": true, "kinetic_energy": "B 74%, O 26%", "motion": "stretches B–O antisymmetrically"}, {"frequency_cm-1": 1240, "symmetry": "E2", "relative_intensity": null, "raman_active": true, "kinetic_energy": "B 73%, O 27%", "motion": "stretches B–O antisymmetrically"}, {"frequency_cm-1": 1240, "symmetry": "A1 (∥ c)", "relative_intensity": 55, "raman_active": true, "kinetic_energy": "B 74%, O 26%", "motion": "stretches B–O antisymmetrically"}, {"frequency_cm-1": 1290, "symmetry": "B1", "relative_intensity": null, "raman_active": false, "kinetic_energy": "B 70%, O 30%", "motion": "stretches B–O antisymmetrically"}, {"frequency_cm-1": 1304, "symmetry": "A2", "relative_intensity": null, "raman_active": false, "kinetic_energy": "B 75%, O 25%", "motion": "stretches B–O antisymmetrically"}, {"frequency_cm-1": 1317, "symmetry": "B2", "relative_intensity": null, "raman_active": false, "kinetic_energy": "B 75%, O 25%", "motion": "stretches B–O antisymmetrically"}, {"frequency_cm-1": 1326, "symmetry": "E1 (⊥ c)", "relative_intensity": 100, "raman_active": true, "kinetic_energy": "B 74%, O 26%", "motion": "stretches B–O antisymmetrically"}, {"frequency_cm-1": 1400, "symmetry": "E2", "relative_intensity": null, "raman_active": true, "kinetic_energy": "B 71%, O 28%", "motion": "stretches B–O antisymmetrically"}]}, "structure": {"cell": {"a": 10.187, "c": 6.68}, "sites": [["Na", "6c", 0.1774, 0.8226, 0], ["Y", "6c", 0.4768, 0.5232, 0.3114], ["B", "2b", "1/3", "2/3", 0.9837], ["B", "6c", 0.2018, 0.7982, 0.5319], ["O", "6c", 0.2295, 0.7705, 0.3381], ["O", "6c", 0.4117, 0.5883, 0.986], ["O", "12d", 0.0696, 0.3796, 0.6184]], "relaxed_in": "r²SCAN", "starting_structure": "a measured one from the Crystallography Open Database"}, "ground_state": {"method": "r²SCAN", "program": "dft", "energy_above_hull_meV_per_atom": 12, "magnetic_order": "none"}, "notes_on_the_results": {"notes": ["The second strongest line, at 1215 cm⁻¹, is 81% as strong as the strongest, so a small error could make them change places.", "The Born charges, as means over directions and each element's atoms, are 1.06 for Na, 3.62 for Y, 2.08 for B and −1.86 for O. A line's dipole needn't follow from the mean Born charges, since their principal values run from 0.35 to 3.34 for B and from −3.15 to −0.77 for O."]}, "run_times": {"this_property": ["r²SCAN DFPT Γ-point phonons, permittivity and Born charges with their ground state (44 atoms, 36 k-points, further k-points of its own for the field's response): 6.4 min on 16 vCPUs (Intel Xeon)."]}}